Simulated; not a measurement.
{"material": "amorphous Nb₀.₉Mg₀.₁O₂.₃₅ on GaN", "family": "amorphous insulators on GaN and silicon carbide", "design": {"channel": "GaN", "host": "Nb", "guest": "Mg", "share": 0.1, "nitrogen": 0}, "what": "one periodic stack of partly crystallised Nb₀.₉Mg₀.₁O₂.₃₅ and GaN(0001), with two interfaces", "formula": "Ga120Mg3Nb28H18N120O82", "method": "Quenched from the melt with the learned potential PET-MAD, and partly relaxed in r²SCAN with the channel's inner planes held. The barriers use this stack's line-up, HSE06 edges for the channel, and dielectric-dependent PBE0 edges for the vibrating glass. The channel is two mirrored halves, whose backs are capped with hydrogen and face each other across a gap.", "check_against_measurements": {"summary": "Barriers for holes were compared with 18 photoemission values from three groups, mostly of simple oxides on GaN. A change of insulator within one group's values was 0.63 eV off, against 1.03 eV for predicting no change, but among the metal oxides alone it was hardly better than predicting no change. Barriers for electrons failed the same check (1.6 eV off, no better than no change), and oxynitrides, the interface's own dipole and the other properties are unchecked.", "properties": {"barrier for holes": {"bar": "missed, with an error in a change of 0.63 eV, where 0.5 was allowed and predicting no change gives 1.03", "least_change_taken_as_resolved": "0.65 eV"}}, "failed": {"barrier for electrons": "an error in a change of 1.63 eV, against a bar of 0.50 and 1.60 for predicting no change"}}, "known_limit": "Against 12 measured cases on GaN and SiC, ten of this method's conduction edges were within about 0.8 eV, as often high as low. MgO's was about 3 eV too low, and that of an oxide of Al and Ti 1.5 eV too high. So a change in the barrier for electrons between insulators was no better than predicting none.", "caveats": ["By our own rule, a cell is partly crystallised if its cations' strongest Bragg peak is over half a perfect crystal's. Glassy ones have 0.15 to 0.4 of it, and some lie between.", "The hybrid's gaps of these glasses can miss those of real films by about 2 eV either way. Silica's is 9.9 eV against a measured 8.9 (Afanas'ev and Stesmans, 2000), and MgO's barriers on GaN are 2.3 eV for holes and 0.1 for electrons, against a measured 1.2 and 2.8 (Supardan and colleagues, 2019)."], "quench_ps": 13.8, "partly_crystallised": true, "strongest_bragg_peak_of_the_cations": 0.505, "barriers_ev": {"electrons": 1.151, "holes": 1.157}, "r2scan_gap_at_one_k_point_ev": 2.131, "largest_force_left_ev_angstrom": 0.418, "structure_from_learned_potential": {"lattice_angstrom": [[9.567, 5.524, 0.0], [-9.567, 5.524, 0.0], [0.0, 0.0, 54.046]], "sites_fractional": [["Ga", 0.9977, 0.4968, 0.5186], ["Ga", 0.1667, 0.836, 0.5186], ["Ga", 0.9968, 0.9958, 0.5188], ["Ga", 0.1679, 0.3358, 0.5188], ["Ga", 0.3357, 0.6683, 0.5181], ["Ga", 0.3366, 0.1674, 0.5187], ["Ga", 0.4994, 0.4978, 0.5185], ["Ga", 0.6662, 0.8354, 0.5185], ["Ga", 0.4979, 0.9986, 0.5189], ["Ga", 0.6676, 0.3352, 0.519], ["Ga", 0.8362, 0.6656, 0.5187], ["Ga", 0.8351, 0.1654, 0.5184], ["N", 0.1655, 0.6662, 0.5082], ["N", 0.3337, 0.0004, 0.5066], ["N", 0.1665, 0.1661, 0.5086], ["N", 0.3342, 0.5004, 0.5071], ["N", 0.5008, 0.835, 0.5062], ["N", 0.5012, 0.3329, 0.5064], ["N", 0.6677, 0.6672, 0.5083], ["N", 0.8334, 0.9996, 0.5065], ["N", 0.6671, 0.1665, 0.5083], ["N", 0.8334, 0.4988, 0.5065], ["N", 0.9997, 0.8325, 0.5064], ["N", 0.0006, 0.3324, 0.5066], ["Ga", 0.1663, 0.6667, 0.4714], ["Ga", 0.3335, 0.0001, 0.4709], ["Ga", 0.1667, 0.1664, 0.4715], ["Ga", 0.3335, 0.5, 0.4709], ["Ga", 0.5004, 0.834, 0.4707], ["Ga", 0.5003, 0.3331, 0.4708], ["Ga", 0.6671, 0.6669, 0.4714], ["Ga", 0.8334, 0.9999, 0.4708], ["Ga", 0.6666, 0.1667, 0.4715], ["Ga", 0.8332, 0.4998, 0.4708], ["Ga", 1.0, 0.8332, 0.4708], ["Ga", 0.0, 0.3332, 0.4708], ["N", 0.0, 0.5, 0.4592], ["N", 0.1667, 0.8333, 0.4592], ["N", 0.0, 0.0, 0.4592], ["N", 0.1667, 0.3333, 0.4592], ["N", 0.3333, 0.6667, 0.4592], ["N", 0.3333, 0.1667, 0.4592], ["N", 0.5, 0.5, 0.4592], ["N", 0.6667, 0.8333, 0.4592], ["N", 0.5, 0.0, 0.4592], ["N", 0.6667, 0.3333, 0.4592], ["N", 0.8333, 0.6667, 0.4592], ["N", 0.8333, 0.1667, 0.4592], ["Ga", 0.0, 0.5, 0.423], ["Ga", 0.1667, 0.8333, 0.423], ["Ga", 0.0, 0.0, 0.423], ["Ga", 0.1667, 0.3333, 0.423], ["Ga", 0.3333, 0.6667, 0.423], ["Ga", 0.3333, 0.1667, 0.423], ["Ga", 0.5, 0.5, 0.423], ["Ga", 0.6667, 0.8333, 0.423], ["Ga", 0.5, 0.0, 0.423], ["Ga", 0.6667, 0.3333, 0.423], ["Ga", 0.8333, 0.6667, 0.423], ["Ga", 0.8333, 0.1667, 0.423], ["N", 0.1667, 0.6667, 0.4112], ["N", 0.3333, 1.0, 0.4112], ["N", 0.1667, 0.1667, 0.4112], ["N", 0.3333, 0.5, 0.4112], ["N", 0.5, 0.8333, 0.4112], ["N", 0.5, 0.3333, 0.4112], ["N", 0.6667, 0.6667, 0.4112], ["N", 0.8333, 1.0, 0.4112], ["N", 0.6667, 0.1667, 0.4112], ["N", 0.8333, 0.5, 0.4112], ["N", 0.0, 0.8333, 0.4112], ["N", 1.0, 0.3333, 0.4112], ["Ga", 0.1667, 0.6667, 0.375], ["Ga", 0.3333, 1.0, 0.375], ["Ga", 0.1667, 0.1667, 0.375], ["Ga", 0.3333, 0.5, 0.375], ["Ga", 0.5, 0.8333, 0.375], ["Ga", 0.5, 0.3333, 0.375], ["Ga", 0.6667, 0.6667, 0.375], ["Ga", 0.8333, 1.0, 0.375], ["Ga", 0.6667, 0.1667, 0.375], ["Ga", 0.8333, 0.5, 0.375], ["Ga", 0.0, 0.8333, 0.375], ["Ga", 1.0, 0.3333, 0.375], ["N", 0.0, 0.5, 0.3631], ["N", 0.1667, 0.8333, 0.3631], ["N", 0.0, 0.0, 0.3631], ["N", 0.1667, 0.3333, 0.3631], ["N", 0.3333, 0.6667, 0.3631], ["N", 0.3333, 0.1667, 0.3631], ["N", 0.5, 0.5, 0.3631], ["N", 0.6667, 0.8333, 0.3631], ["N", 0.5, 0.0, 0.3631], ["N", 0.6667, 0.3333, 0.3631], ["N", 0.8333, 0.6667, 0.3631], ["N", 0.8333, 0.1667, 0.3631], ["Ga", 0.0, 0.5, 0.3269], ["Ga", 0.1667, 0.8333, 0.3269], ["Ga", 0.0, 0.0, 0.3269], ["Ga", 0.1667, 0.3333, 0.3269], ["Ga", 0.3333, 0.6667, 0.3269], ["Ga", 0.3333, 0.1667, 0.3269], ["Ga", 0.5, 0.5, 0.3269], ["Ga", 0.6667, 0.8333, 0.3269], ["Ga", 0.5, 0.0, 0.3269], ["Ga", 0.6667, 0.3333, 0.3269], ["Ga", 0.8333, 0.6667, 0.3269], ["Ga", 0.8333, 0.1667, 0.3269], ["N", 0.1667, 0.6667, 0.3151], ["N", 0.3333, 1.0, 0.3151], ["N", 0.1667, 0.1667, 0.3151], ["N", 0.3333, 0.5, 0.3151], ["N", 0.5, 0.8333, 0.3151], ["N", 0.5, 0.3333, 0.3151], ["N", 0.6667, 0.6667, 0.3151], ["N", 0.8333, 1.0, 0.3151], ["N", 0.6667, 0.1667, 0.3151], ["N", 0.8333, 0.5, 0.3151], ["N", 0.0, 0.8333, 0.3151], ["N", 1.0, 0.3333, 0.3151], ["H", 0.3333, 1.0, 0.2962], ["H", 0.1667, 0.1667, 0.2962], ["H", 0.3333, 0.5, 0.2962], ["H", 0.5, 0.8333, 0.2962], ["H", 0.6667, 0.6667, 0.2962], ["H", 0.6667, 0.1667, 0.2962], ["H", 0.8333, 0.5, 0.2962], ["H", 0.0, 0.8333, 0.2962], ["H", 1.0, 0.3333, 0.2962], ["Ga", 0.0015, 0.5009, 0.0017], ["Ga", 0.1652, 0.8337, 0.9996], ["Ga", 0.9995, 0.9996, 0.0007], ["Ga", 0.1661, 0.3311, 0.0012], ["Ga", 0.333, 0.6673, 0.0021], ["Ga", 0.3314, 0.1646, 0.999], ["Ga", 0.4972, 0.498, 0.9995], ["Ga", 0.6656, 0.832, 0.9995], ["Ga", 0.4964, 0.999, 0.9997], ["Ga", 0.6712, 0.3362, 0.9997], ["Ga", 0.8346, 0.6646, 1.0], ["Ga", 0.8297, 0.1621, 0.0003], ["N", 0.1677, 0.6696, 0.0124], ["N", 0.3314, 0.0, 0.012], ["N", 0.1672, 0.1643, 0.0124], ["N", 0.332, 0.4984, 0.0125], ["N", 0.5027, 0.8369, 0.0121], ["N", 0.4996, 0.3318, 0.0104], ["N", 0.6664, 0.6647, 0.0111], ["N", 0.8313, 0.9963, 0.0123], ["N", 0.664, 0.1659, 0.0113], ["N", 0.8342, 0.5005, 0.0131], ["N", 0.9986, 0.8324, 0.012], ["N", 0.9975, 0.3299, 0.0117], ["Ga", 0.1669, 0.6678, 0.0483], ["Ga", 0.3329, 0.0001, 0.0478], ["Ga", 0.1671, 0.1658, 0.0482], ["Ga", 0.3335, 0.4996, 0.0483], ["Ga", 0.5013, 0.8348, 0.0481], ["Ga", 0.4998, 0.3329, 0.0473], ["Ga", 0.667, 0.6666, 0.0475], ["Ga", 0.833, 0.9991, 0.0481], ["Ga", 0.6661, 0.1665, 0.0476], ["Ga", 0.8332, 0.5003, 0.0484], ["Ga", 0.9999, 0.8331, 0.0479], ["Ga", 0.9995, 0.3325, 0.0481], ["N", 0.0, 0.5, 0.0599], ["N", 0.1667, 0.8333, 0.0599], ["N", 0.0, 0.0, 0.0599], ["N", 0.1667, 0.3333, 0.0599], ["N", 0.3333, 0.6667, 0.0599], ["N", 0.3333, 0.1667, 0.0599], ["N", 0.5, 0.5, 0.0599], ["N", 0.6667, 0.8333, 0.0599], ["N", 0.5, 0.0, 0.0599], ["N", 0.6667, 0.3333, 0.0599], ["N", 0.8333, 0.6667, 0.0599], ["N", 0.8333, 0.1667, 0.0599], ["Ga", 0.0, 0.5, 0.0961], ["Ga", 0.1667, 0.8333, 0.0961], ["Ga", 0.0, 0.0, 0.0961], ["Ga", 0.1667, 0.3333, 0.0961], ["Ga", 0.3333, 0.6667, 0.0961], ["Ga", 0.3333, 0.1667, 0.0961], ["Ga", 0.5, 0.5, 0.0961], ["Ga", 0.6667, 0.8333, 0.0961], ["Ga", 0.5, 0.0, 0.0961], ["Ga", 0.6667, 0.3333, 0.0961], ["Ga", 0.8333, 0.6667, 0.0961], ["Ga", 0.8333, 0.1667, 0.0961], ["N", 0.1667, 0.6667, 0.108], ["N", 0.3333, 1.0, 0.108], ["N", 0.1667, 0.1667, 0.108], ["N", 0.3333, 0.5, 0.108], ["N", 0.5, 0.8333, 0.108], ["N", 0.5, 0.3333, 0.108], ["N", 0.6667, 0.6667, 0.108], ["N", 0.8333, 1.0, 0.108], ["N", 0.6667, 0.1667, 0.108], ["N", 0.8333, 0.5, 0.108], ["N", 0.0, 0.8333, 0.108], ["N", 1.0, 0.3333, 0.108], ["Ga", 0.1667, 0.6667, 0.1442], ["Ga", 0.3333, 1.0, 0.1442], ["Ga", 0.1667, 0.1667, 0.1442], ["Ga", 0.3333, 0.5, 0.1442], ["Ga", 0.5, 0.8333, 0.1442], ["Ga", 0.5, 0.3333, 0.1442], ["Ga", 0.6667, 0.6667, 0.1442], ["Ga", 0.8333, 1.0, 0.1442], ["Ga", 0.6667, 0.1667, 0.1442], ["Ga", 0.8333, 0.5, 0.1442], ["Ga", 0.0, 0.8333, 0.1442], ["Ga", 1.0, 0.3333, 0.1442], ["N", 0.0, 0.5, 0.156], ["N", 0.1667, 0.8333, 0.156], ["N", 0.0, 0.0, 0.156], ["N", 0.1667, 0.3333, 0.156], ["N", 0.3333, 0.6667, 0.156], ["N", 0.3333, 0.1667, 0.156], ["N", 0.5, 0.5, 0.156], ["N", 0.6667, 0.8333, 0.156], ["N", 0.5, 0.0, 0.156], ["N", 0.6667, 0.3333, 0.156], ["N", 0.8333, 0.6667, 0.156], ["N", 0.8333, 0.1667, 0.156], ["Ga", 0.0, 0.5, 0.1922], ["Ga", 0.1667, 0.8333, 0.1922], ["Ga", 0.0, 0.0, 0.1922], ["Ga", 0.1667, 0.3333, 0.1922], ["Ga", 0.3333, 0.6667, 0.1922], ["Ga", 0.3333, 0.1667, 0.1922], ["Ga", 0.5, 0.5, 0.1922], ["Ga", 0.6667, 0.8333, 0.1922], ["Ga", 0.5, 0.0, 0.1922], ["Ga", 0.6667, 0.3333, 0.1922], ["Ga", 0.8333, 0.6667, 0.1922], ["Ga", 0.8333, 0.1667, 0.1922], ["N", 0.1667, 0.6667, 0.2041], ["N", 0.3333, 1.0, 0.2041], ["N", 0.1667, 0.1667, 0.2041], ["N", 0.3333, 0.5, 0.2041], ["N", 0.5, 0.8333, 0.2041], ["N", 0.5, 0.3333, 0.2041], ["N", 0.6667, 0.6667, 0.2041], ["N", 0.8333, 1.0, 0.2041], ["N", 0.6667, 0.1667, 0.2041], ["N", 0.8333, 0.5, 0.2041], ["N", 0.0, 0.8333, 0.2041], ["N", 1.0, 0.3333, 0.2041], ["H", 0.3333, 1.0, 0.2229], ["H", 0.1667, 0.1667, 0.2229], ["H", 0.3333, 0.5, 0.2229], ["H", 0.5, 0.8333, 0.2229], ["H", 0.6667, 0.6667, 0.2229], ["H", 0.6667, 0.1667, 0.2229], ["H", 0.8333, 0.5, 0.2229], ["H", 0.0, 0.8333, 0.2229], ["H", 1.0, 0.3333, 0.2229], ["Nb", 0.8405, 0.1854, 0.8628], ["O", 0.1674, 0.8729, 0.5521], ["O", 0.9492, 0.7346, 0.7205], ["O", 0.3677, 0.6947, 0.5514], ["O", 0.8106, 0.4771, 0.754], ["Nb", 0.8347, 0.4934, 0.5767], ["Nb", 0.9585, 0.6678, 0.7499], ["O", 0.493, 0.5181, 0.9655], ["O", 0.7176, 0.9783, 0.9168], ["O", 0.1422, 0.5432, 0.8905], ["O", 0.0058, 0.1023, 0.7932], ["O", 0.076, 0.6002, 0.7491], ["Nb", 0.6035, 0.8132, 0.8965], ["O", 0.3698, 0.5341, 0.6429], ["O", 0.7138, 0.2324, 0.8765], ["O", 0.4724, 0.9797, 0.5531], ["Nb", 0.0043, 0.3186, 0.5731], ["O", 0.1349, 0.433, 0.6041], ["O", 0.4538, 0.9968, 0.966], ["O", 0.9597, 0.1562, 0.593], ["O", 0.2573, 0.8433, 0.9189], ["O", 0.5147, 0.7629, 0.6832], ["O", 0.662, 0.954, 0.5934], ["O", 0.2768, 0.5512, 0.9271], ["O", 0.6717, 0.4676, 0.5925], ["Nb", 0.8553, 0.2989, 0.6869], ["O", 0.1645, 0.9638, 0.5932], ["O", 0.161, 0.8583, 0.9656], ["O", 0.8308, 0.8227, 0.8179], ["O", 0.4614, 0.1702, 0.5935], ["O", 0.8713, 0.6594, 0.5522], ["Nb", 0.6018, 0.2769, 0.8988], ["Nb", 0.9039, 0.199, 0.8055], ["Nb", 0.5014, 0.3467, 0.5751], ["O", 0.866, 0.6633, 0.9658], ["Nb", 0.8284, 0.0039, 0.9443], ["O", 0.4691, 0.8036, 0.9255], ["Nb", 0.995, 0.8181, 0.9419], ["O", 0.368, 0.8737, 0.5932], ["O", 0.9604, 0.3891, 0.9278], ["Mg", 0.8593, 0.773, 0.6933], ["O", 0.6138, 0.5201, 0.6415], ["Mg", 0.9675, 0.4014, 0.6269], ["O", 0.7615, 0.1994, 0.7481], ["O", 0.4467, 0.6688, 0.5962], ["Mg", 0.6851, 0.0044, 0.7601], ["O", 0.9924, 0.0002, 0.9662], ["O", 0.6583, 0.8186, 0.9642], ["Nb", 0.7735, 0.5364, 0.6573], ["Nb", 0.7195, 0.867, 0.8416], ["Nb", 0.9062, 0.3724, 0.7501], ["O", 0.3144, 0.152, 0.9636], ["Nb", 0.8686, 0.4917, 0.9467], ["O", 0.9717, 0.6645, 0.5922], ["Nb", 0.9068, 0.9075, 0.7878], ["O", 0.6699, 0.7449, 0.8695], ["O", 0.9153, 0.7092, 0.664], ["O", 0.8615, 0.1597, 0.5527], ["O", 0.9646, 0.3651, 0.7165], ["O", 0.1529, 0.0033, 0.9292], ["Nb", 0.3292, 0.4981, 0.6105], ["O", 0.891, 0.3016, 0.8335], ["Nb", 0.3379, 0.0099, 0.5769], ["O", 0.8019, 0.1128, 0.9674], ["Nb", 0.6523, 0.9194, 0.6999], ["O", 0.9639, 0.33, 0.6601], ["Nb", 0.3332, 0.0009, 0.9431], ["O", 0.9827, 0.344, 0.78], ["O", 0.8756, 0.3632, 0.5931], ["O", 0.6736, 0.3608, 0.5531], ["O", 0.9578, 0.9548, 0.5522], ["O", 0.8754, 0.0722, 0.836], ["O", 0.0101, 0.515, 0.9682], ["O", 0.8664, 0.8591, 0.5932], ["O", 0.9965, 0.8127, 0.7743], ["O", 0.4262, 0.7638, 0.8806], ["O", 0.2328, 0.3071, 0.9178], ["O", 0.3649, 0.6825, 0.9691], ["O", 0.7329, 0.4184, 0.9184], ["O", 0.5827, 0.6659, 0.9164], ["O", 0.975, 0.6656, 0.925], ["O", 0.3697, 0.1738, 0.5526], ["O", 0.3776, 0.3704, 0.5981], ["Nb", 0.4865, 0.6608, 0.9486], ["O", 0.9671, 0.4567, 0.5524], ["Nb", 0.2951, 0.7074, 0.9068], ["O", 0.7193, 0.3719, 0.9668], ["O", 0.9961, 0.2613, 0.8827], ["Nb", 0.1011, 0.3875, 0.9112], ["O", 0.9895, 0.1555, 0.9296], ["O", 0.5885, 0.916, 0.7306], ["O", 0.6836, 0.8001, 0.6436], ["O", 0.5206, 0.3435, 0.8812], ["O", 0.6609, 0.8641, 0.5523], ["Nb", 0.485, 0.8263, 0.5742], ["Nb", 0.1687, 0.1835, 0.9438], ["O", 0.1533, 0.3533, 0.553], ["O", 0.8626, 0.8532, 0.9288], ["O", 0.6703, 0.6211, 0.6848], ["Nb", 0.0022, 0.8307, 0.5757], ["O", 0.4612, 0.1282, 0.9197], ["O", 0.7645, 0.3992, 0.6832], ["O", 0.7355, 0.0931, 0.7937], ["O", 0.8111, 0.912, 0.7025], ["O", 0.5739, 0.8253, 0.8246], ["O", 0.7074, 0.9885, 0.8696], ["Nb", 0.5694, 0.6528, 0.6599], ["O", 0.719, 0.1097, 0.687], ["Nb", 0.8226, 0.986, 0.5775], ["O", 0.1753, 0.3051, 0.9679], ["O", 0.7722, 0.8871, 0.7675], ["O", 0.489, 0.4636, 0.552], ["O", 0.8526, 0.4782, 0.6343]]}, "structure_after_r2scan": {"lattice_angstrom": [[9.567, 5.524, 0.0], [-9.567, 5.524, 0.0], [0.0, 0.0, 54.046]], "sites_fractional": [["Ga", 0.9975, 0.4968, 0.5189], ["Ga", 0.1671, 0.8366, 0.5187], ["Ga", 0.9968, 0.996, 0.5189], ["Ga", 0.1676, 0.3361, 0.5191], ["Ga", 0.3359, 0.6685, 0.5184], ["Ga", 0.337, 0.1677, 0.5188], ["Ga", 0.4995, 0.498, 0.5186], ["Ga", 0.666, 0.8355, 0.5187], ["Ga", 0.4981, 0.9986, 0.5191], ["Ga", 0.6678, 0.3356, 0.5193], ["Ga", 0.8363, 0.666, 0.5188], ["Ga", 0.8349, 0.1653, 0.5186], ["N", 0.1657, 0.6665, 0.5083], ["N", 0.3343, 0.0009, 0.5067], ["N", 0.1668, 0.1666, 0.5087], ["N", 0.3341, 0.5006, 0.5072], ["N", 0.5009, 0.8353, 0.5064], ["N", 0.5017, 0.3333, 0.5065], ["N", 0.6678, 0.6675, 0.5083], ["N", 0.8333, 0.9996, 0.5066], ["N", 0.6672, 0.1669, 0.5084], ["N", 0.8337, 0.4993, 0.5067], ["N", 0.0, 0.8329, 0.5065], ["N", 0.0003, 0.3325, 0.5067], ["Ga", 0.1663, 0.6667, 0.4715], ["Ga", 0.3337, 0.0002, 0.4709], ["Ga", 0.1667, 0.1666, 0.4716], ["Ga", 0.3334, 0.5, 0.4711], ["Ga", 0.5004, 0.8341, 0.4708], ["Ga", 0.5005, 0.3332, 0.4709], ["Ga", 0.6671, 0.667, 0.4715], ["Ga", 0.8333, 1.0, 0.4709], ["Ga", 0.6666, 0.1668, 0.4716], ["Ga", 0.8332, 0.4998, 0.471], ["Ga", 0.9999, 0.8332, 0.4709], ["Ga", 0.0, 0.3333, 0.4709], ["N", 0.0, 0.5, 0.4592], ["N", 0.1667, 0.8333, 0.4592], ["N", 0.0, 0.0, 0.4592], ["N", 0.1667, 0.3333, 0.4592], ["N", 0.3333, 0.6667, 0.4592], ["N", 0.3333, 0.1667, 0.4592], ["N", 0.5, 0.5, 0.4592], ["N", 0.6667, 0.8333, 0.4592], ["N", 0.5, 0.0, 0.4592], ["N", 0.6667, 0.3333, 0.4592], ["N", 0.8333, 0.6667, 0.4592], ["N", 0.8333, 0.1667, 0.4592], ["Ga", 0.0, 0.5, 0.423], ["Ga", 0.1667, 0.8333, 0.423], ["Ga", 0.0, 0.0, 0.423], ["Ga", 0.1667, 0.3333, 0.423], ["Ga", 0.3333, 0.6667, 0.423], ["Ga", 0.3333, 0.1667, 0.423], ["Ga", 0.5, 0.5, 0.423], ["Ga", 0.6667, 0.8333, 0.423], ["Ga", 0.5, 0.0, 0.423], ["Ga", 0.6667, 0.3333, 0.423], ["Ga", 0.8333, 0.6667, 0.423], ["Ga", 0.8333, 0.1667, 0.423], ["N", 0.1667, 0.6667, 0.4112], ["N", 0.3333, 1.0, 0.4112], ["N", 0.1667, 0.1667, 0.4112], ["N", 0.3333, 0.5, 0.4112], ["N", 0.5, 0.8333, 0.4112], ["N", 0.5, 0.3333, 0.4112], ["N", 0.6667, 0.6667, 0.4112], ["N", 0.8333, 1.0, 0.4112], ["N", 0.6667, 0.1667, 0.4112], ["N", 0.8333, 0.5, 0.4112], ["N", 0.0, 0.8333, 0.4112], ["N", 1.0, 0.3333, 0.4112], ["Ga", 0.1667, 0.6667, 0.375], ["Ga", 0.3333, 1.0, 0.375], ["Ga", 0.1667, 0.1667, 0.375], ["Ga", 0.3333, 0.5, 0.375], ["Ga", 0.5, 0.8333, 0.375], ["Ga", 0.5, 0.3333, 0.375], ["Ga", 0.6667, 0.6667, 0.375], ["Ga", 0.8333, 1.0, 0.375], ["Ga", 0.6667, 0.1667, 0.375], ["Ga", 0.8333, 0.5, 0.375], ["Ga", 0.0, 0.8333, 0.375], ["Ga", 1.0, 0.3333, 0.375], ["N", 0.0, 0.5, 0.3631], ["N", 0.1667, 0.8333, 0.3631], ["N", 0.0, 0.0, 0.3631], ["N", 0.1667, 0.3333, 0.3631], ["N", 0.3333, 0.6667, 0.3631], ["N", 0.3333, 0.1667, 0.3631], ["N", 0.5, 0.5, 0.3631], ["N", 0.6667, 0.8333, 0.3631], ["N", 0.5, 0.0, 0.3631], ["N", 0.6667, 0.3333, 0.3631], ["N", 0.8333, 0.6667, 0.3631], ["N", 0.8333, 0.1667, 0.3631], ["Ga", 0.0, 0.5, 0.3269], ["Ga", 0.1667, 0.8333, 0.3269], ["Ga", 0.0, 0.0, 0.3269], ["Ga", 0.1667, 0.3333, 0.3269], ["Ga", 0.3333, 0.6667, 0.3269], ["Ga", 0.3333, 0.1667, 0.3269], ["Ga", 0.5, 0.5, 0.3269], ["Ga", 0.6667, 0.8333, 0.3269], ["Ga", 0.5, 0.0, 0.3269], ["Ga", 0.6667, 0.3333, 0.3269], ["Ga", 0.8333, 0.6667, 0.3269], ["Ga", 0.8333, 0.1667, 0.3269], ["N", 0.1667, 0.6667, 0.3151], ["N", 0.3333, 1.0, 0.3151], ["N", 0.1667, 0.1667, 0.3151], ["N", 0.3333, 0.5, 0.3151], ["N", 0.5, 0.8333, 0.3151], ["N", 0.5, 0.3333, 0.3151], ["N", 0.6667, 0.6667, 0.3151], ["N", 0.8333, 1.0, 0.3151], ["N", 0.6667, 0.1667, 0.3151], ["N", 0.8333, 0.5, 0.3151], ["N", 0.0, 0.8333, 0.3151], ["N", 1.0, 0.3333, 0.3151], ["H", 0.3333, 1.0, 0.2962], ["H", 0.1667, 0.1667, 0.2962], ["H", 0.3333, 0.5, 0.2962], ["H", 0.5, 0.8333, 0.2962], ["H", 0.6667, 0.6667, 0.2962], ["H", 0.6667, 0.1667, 0.2962], ["H", 0.8333, 0.5, 0.2962], ["H", 0.0, 0.8333, 0.2962], ["H", 1.0, 0.3333, 0.2962], ["Ga", 0.0017, 0.5018, 0.0011], ["Ga", 0.1651, 0.8348, 0.9997], ["Ga", 0.9997, 0.0009, 0.0006], ["Ga", 0.1662, 0.3317, 0.001], ["Ga", 0.334, 0.6675, 0.0013], ["Ga", 0.3313, 0.1652, 0.9989], ["Ga", 0.4978, 0.499, 0.9997], ["Ga", 0.6664, 0.8331, 0.0003], ["Ga", 0.496, 0.9996, 0.9996], ["Ga", 0.6715, 0.3374, 0.9997], ["Ga", 0.8352, 0.6658, 0.0], ["Ga", 0.8298, 0.1629, 0.0002], ["N", 0.1686, 0.6702, 0.012], ["N", 0.3314, 0.001, 0.012], ["N", 0.1675, 0.1652, 0.0124], ["N", 0.3321, 0.4988, 0.0124], ["N", 0.5024, 0.8373, 0.012], ["N", 0.4999, 0.3323, 0.0105], ["N", 0.667, 0.6655, 0.0114], ["N", 0.8323, 0.9978, 0.0124], ["N", 0.6641, 0.1667, 0.0112], ["N", 0.8352, 0.5019, 0.0129], ["N", 0.9988, 0.8337, 0.012], ["N", 0.9979, 0.3311, 0.0115], ["Ga", 0.167, 0.6678, 0.048], ["Ga", 0.3329, 0.0003, 0.0478], ["Ga", 0.1671, 0.166, 0.0481], ["Ga", 0.3333, 0.4998, 0.0482], ["Ga", 0.5009, 0.8347, 0.048], ["Ga", 0.4998, 0.3329, 0.0473], ["Ga", 0.6671, 0.6666, 0.0477], ["Ga", 0.8332, 0.9994, 0.0482], ["Ga", 0.6659, 0.1666, 0.0476], ["Ga", 0.8334, 0.5005, 0.0483], ["Ga", 0.9998, 0.8333, 0.0479], ["Ga", 0.9996, 0.3328, 0.0479], ["N", 0.0, 0.5, 0.0599], ["N", 0.1667, 0.8333, 0.0599], ["N", 0.0, 0.0, 0.0599], ["N", 0.1667, 0.3333, 0.0599], ["N", 0.3333, 0.6667, 0.0599], ["N", 0.3333, 0.1667, 0.0599], ["N", 0.5, 0.5, 0.0599], ["N", 0.6667, 0.8333, 0.0599], ["N", 0.5, 0.0, 0.0599], ["N", 0.6667, 0.3333, 0.0599], ["N", 0.8333, 0.6667, 0.0599], ["N", 0.8333, 0.1667, 0.0599], ["Ga", 0.0, 0.5, 0.0961], ["Ga", 0.1667, 0.8333, 0.0961], ["Ga", 0.0, 0.0, 0.0961], ["Ga", 0.1667, 0.3333, 0.0961], ["Ga", 0.3333, 0.6667, 0.0961], ["Ga", 0.3333, 0.1667, 0.0961], ["Ga", 0.5, 0.5, 0.0961], ["Ga", 0.6667, 0.8333, 0.0961], ["Ga", 0.5, 0.0, 0.0961], ["Ga", 0.6667, 0.3333, 0.0961], ["Ga", 0.8333, 0.6667, 0.0961], ["Ga", 0.8333, 0.1667, 0.0961], ["N", 0.1667, 0.6667, 0.108], ["N", 0.3333, 1.0, 0.108], ["N", 0.1667, 0.1667, 0.108], ["N", 0.3333, 0.5, 0.108], ["N", 0.5, 0.8333, 0.108], ["N", 0.5, 0.3333, 0.108], ["N", 0.6667, 0.6667, 0.108], ["N", 0.8333, 1.0, 0.108], ["N", 0.6667, 0.1667, 0.108], ["N", 0.8333, 0.5, 0.108], ["N", 0.0, 0.8333, 0.108], ["N", 1.0, 0.3333, 0.108], ["Ga", 0.1667, 0.6667, 0.1442], ["Ga", 0.3333, 1.0, 0.1442], ["Ga", 0.1667, 0.1667, 0.1442], ["Ga", 0.3333, 0.5, 0.1442], ["Ga", 0.5, 0.8333, 0.1442], ["Ga", 0.5, 0.3333, 0.1442], ["Ga", 0.6667, 0.6667, 0.1442], ["Ga", 0.8333, 1.0, 0.1442], ["Ga", 0.6667, 0.1667, 0.1442], ["Ga", 0.8333, 0.5, 0.1442], ["Ga", 0.0, 0.8333, 0.1442], ["Ga", 1.0, 0.3333, 0.1442], ["N", 0.0, 0.5, 0.156], ["N", 0.1667, 0.8333, 0.156], ["N", 0.0, 0.0, 0.156], ["N", 0.1667, 0.3333, 0.156], ["N", 0.3333, 0.6667, 0.156], ["N", 0.3333, 0.1667, 0.156], ["N", 0.5, 0.5, 0.156], ["N", 0.6667, 0.8333, 0.156], ["N", 0.5, 0.0, 0.156], ["N", 0.6667, 0.3333, 0.156], ["N", 0.8333, 0.6667, 0.156], ["N", 0.8333, 0.1667, 0.156], ["Ga", 0.0, 0.5, 0.1922], ["Ga", 0.1667, 0.8333, 0.1922], ["Ga", 0.0, 0.0, 0.1922], ["Ga", 0.1667, 0.3333, 0.1922], ["Ga", 0.3333, 0.6667, 0.1922], ["Ga", 0.3333, 0.1667, 0.1922], ["Ga", 0.5, 0.5, 0.1922], ["Ga", 0.6667, 0.8333, 0.1922], ["Ga", 0.5, 0.0, 0.1922], ["Ga", 0.6667, 0.3333, 0.1922], ["Ga", 0.8333, 0.6667, 0.1922], ["Ga", 0.8333, 0.1667, 0.1922], ["N", 0.1667, 0.6667, 0.2041], ["N", 0.3333, 1.0, 0.2041], ["N", 0.1667, 0.1667, 0.2041], ["N", 0.3333, 0.5, 0.2041], ["N", 0.5, 0.8333, 0.2041], ["N", 0.5, 0.3333, 0.2041], ["N", 0.6667, 0.6667, 0.2041], ["N", 0.8333, 1.0, 0.2041], ["N", 0.6667, 0.1667, 0.2041], ["N", 0.8333, 0.5, 0.2041], ["N", 0.0, 0.8333, 0.2041], ["N", 1.0, 0.3333, 0.2041], ["H", 0.3333, 1.0, 0.2229], ["H", 0.1667, 0.1667, 0.2229], ["H", 0.3333, 0.5, 0.2229], ["H", 0.5, 0.8333, 0.2229], ["H", 0.6667, 0.6667, 0.2229], ["H", 0.6667, 0.1667, 0.2229], ["H", 0.8333, 0.5, 0.2229], ["H", 0.0, 0.8333, 0.2229], ["H", 1.0, 0.3333, 0.2229], ["Nb", 0.8292, 0.1746, 0.8621], ["O", 0.169, 0.875, 0.5521], ["O", 0.9153, 0.7105, 0.7215], ["O", 0.3667, 0.6944, 0.5516], ["O", 0.7833, 0.4529, 0.7539], ["Nb", 0.8363, 0.4967, 0.5769], ["Nb", 0.9318, 0.643, 0.7502], ["O", 0.4975, 0.5194, 0.9658], ["O", 0.7042, 0.9757, 0.9184], ["O", 0.1253, 0.5349, 0.8903], ["O", 0.9797, 0.0773, 0.7931], ["O", 0.0482, 0.5743, 0.7475], ["Nb", 0.5869, 0.8116, 0.8964], ["O", 0.3598, 0.5246, 0.643], ["O", 0.7014, 0.2202, 0.8759], ["O", 0.4739, 0.981, 0.5533], ["Nb", 0.0015, 0.3172, 0.5733], ["O", 0.1314, 0.4299, 0.6041], ["O", 0.4525, 0.9951, 0.9661], ["O", 0.9574, 0.1542, 0.593], ["O", 0.2523, 0.8399, 0.9204], ["O", 0.4695, 0.7137, 0.6881], ["O", 0.661, 0.9508, 0.5938], ["O", 0.2553, 0.5402, 0.9268], ["O", 0.6738, 0.4734, 0.5923], ["Nb", 0.8136, 0.2731, 0.6838], ["O", 0.1663, 0.9694, 0.593], ["O", 0.1579, 0.8596, 0.966], ["O", 0.7948, 0.7993, 0.8172], ["O", 0.4661, 0.1729, 0.5933], ["O", 0.8705, 0.6615, 0.5523], ["Nb", 0.5973, 0.2733, 0.8984], ["Nb", 0.8848, 0.1805, 0.804], ["Nb", 0.5031, 0.3486, 0.575], ["O", 0.8639, 0.6673, 0.9658], ["Nb", 0.8263, 0.006, 0.9438], ["O", 0.4568, 0.7912, 0.9251], ["Nb", 0.9929, 0.8182, 0.9421], ["O", 0.3658, 0.8742, 0.5931], ["O", 0.9483, 0.3815, 0.9279], ["Mg", 0.8284, 0.7579, 0.6953], ["O", 0.6263, 0.5568, 0.6382], ["Mg", 0.9603, 0.401, 0.627], ["O", 0.7316, 0.1761, 0.7475], ["O", 0.4425, 0.6694, 0.597], ["Mg", 0.6566, 0.9807, 0.7589], ["O", 0.9926, 0.0036, 0.9661], ["O", 0.6629, 0.8215, 0.9651], ["Nb", 0.7694, 0.5455, 0.6552], ["Nb", 0.6926, 0.8496, 0.8416], ["Nb", 0.8774, 0.3483, 0.7482], ["O", 0.3138, 0.1531, 0.9638], ["Nb", 0.8645, 0.4887, 0.946], ["O", 0.9809, 0.668, 0.5913], ["Nb", 0.8774, 0.8827, 0.7874], ["O", 0.634, 0.7263, 0.8693], ["O", 0.9017, 0.7135, 0.6658], ["O", 0.8581, 0.1587, 0.5528], ["O", 0.9207, 0.3401, 0.7134], ["O", 0.1509, 0.0034, 0.9294], ["Nb", 0.3258, 0.4955, 0.6105], ["O", 0.8794, 0.2864, 0.8324], ["Nb", 0.3395, 0.0123, 0.577], ["O", 0.8028, 0.1149, 0.9674], ["Nb", 0.6162, 0.8924, 0.6985], ["O", 0.9262, 0.3002, 0.6579], ["Nb", 0.3317, 0.9999, 0.9433], ["O", 0.9571, 0.3178, 0.7775], ["O", 0.8717, 0.3615, 0.593], ["O", 0.6745, 0.3615, 0.5533], ["O", 0.9586, 0.9567, 0.5523], ["O", 0.8477, 0.0529, 0.8356], ["O", 0.0076, 0.5167, 0.9677], ["O", 0.8658, 0.8573, 0.5931], ["O", 0.9656, 0.7844, 0.7751], ["O", 0.4063, 0.7568, 0.8809], ["O", 0.2278, 0.3031, 0.9176], ["O", 0.3668, 0.68, 0.9683], ["O", 0.7283, 0.4159, 0.918], ["O", 0.585, 0.6698, 0.9171], ["O", 0.9723, 0.6645, 0.9251], ["O", 0.3701, 0.1751, 0.5527], ["O", 0.3785, 0.3709, 0.5978], ["Nb", 0.4996, 0.6668, 0.9491], ["O", 0.9672, 0.4579, 0.5526], ["Nb", 0.2755, 0.6954, 0.9071], ["O", 0.7167, 0.3719, 0.9667], ["O", 0.9854, 0.2536, 0.8817], ["Nb", 0.0887, 0.3775, 0.9112], ["O", 0.9867, 0.1573, 0.9289], ["O", 0.5534, 0.9014, 0.7287], ["O", 0.67, 0.8218, 0.6568], ["O", 0.5149, 0.3392, 0.8811], ["O", 0.6595, 0.8624, 0.5525], ["Nb", 0.484, 0.8258, 0.5746], ["Nb", 0.1672, 0.1823, 0.9439], ["O", 0.1504, 0.3526, 0.5531], ["O", 0.8628, 0.8572, 0.9288], ["O", 0.6466, 0.5933, 0.6851], ["Nb", 0.0049, 0.8333, 0.5757], ["O", 0.457, 0.128, 0.9199], ["O", 0.735, 0.3834, 0.6778], ["O", 0.715, 0.074, 0.7927], ["O", 0.773, 0.8891, 0.7061], ["O", 0.5478, 0.8217, 0.8257], ["O", 0.6966, 0.9748, 0.8714], ["Nb", 0.5519, 0.6446, 0.6629], ["O", 0.678, 0.0832, 0.6853], ["Nb", 0.8217, 0.9845, 0.5775], ["O", 0.1727, 0.305, 0.9678], ["O", 0.7446, 0.8648, 0.7667], ["O", 0.4895, 0.4652, 0.552], ["O", 0.8659, 0.5025, 0.6328]]}, "definitions": "The barrier for holes is the channel's valence edge less the insulator's, and that for electrons is the insulator's conduction edge less the channel's. By our own rule, the glass's valence edge passes over one filled level for every 20 anions, which in oxides usually puts it 0.2 to 0.7 eV under the highest, and with nitrogen can put it further. Its conduction edge passes over up to as many empty levels that are spread over fewer than ten atoms.", "run_times": ["r²SCAN and HSE06 on the channel's crystal (4 atoms): 11 s on 16 vCPUs (Intel Xeon).", "melt, quench and vibrations of the glass with PET-MAD, 6 runs (104 atoms): 1,626 to 1,750 s each on 4 vCPUs (AMD EPYC).", "r²SCAN relaxation of the glass in the DFT code, 6 runs (104 atoms): 154 to 998 s each on 16 vCPUs (AMD EPYC, Intel Xeon).", "levels of the glass in the DFT code, once with HSE06 and twice with dielectric-dependent PBE0, 6 runs (104 atoms): 451 to 1,021 s each on 16 vCPUs (AMD EPYC, Intel Xeon).", "melt and quench of the insulator on the channel with PET-MAD, 10 runs (281 atoms): 823 to 2,126 s each on 16 vCPUs (AMD EPYC, Intel Xeon).", "r²SCAN relaxation of the stack in the DFT code, 10 runs (371 atoms): 437 to 1,902 s each on 16 vCPUs (AMD EPYC, Intel Xeon)."]}